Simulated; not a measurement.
{"formula": "Hg2RuF6", "space_group": "C2/m", "property": "magnetic ground state among collinear orders", "method": {"name": "r²SCAN+rVV10", "program": "dft", "known_error": "On oxides and halides that come out as metals without a U in our tests, it told rightly whether a magnet has a net moment or is an antiferromagnet in 25 of 44, and gave moments to 32 of 38 that have no magnetic order. Its competing phases and elements may have used any of our builds. Put on one zero, their energies agreed within 0.13 meV per atom in nine of ten, but about one magnetic run in fifty ended in another state."}, "notes": ["The moments are spins alone, and a site's is that within a sphere whose radius is about 0.4 of its atom's shortest bond. That holds only a third to three quarters of a 4d or 5d ion's spin.", "A label such as F1 counts that element's sites, in the structure's order.", "The values with spin–orbit coupling rest on a further run, with no atom moved and the spins started along c. All the others leave it out.", "Without a U, r²SCAN+rVV10 can turn an insulating oxide or halide with moments into a metal.", "The magnetic orders were compared without spin–orbit coupling, which is strong on Ru, and can change which is lowest.", "r²SCAN+rVV10 can give a metal moments that are too large, or that the real one lacks, and can choose the wrong order."], "caution": "Some of these results are doubtful; see the notes after them.", "values": {"magnetic_order": "antiferromagnetic", "kind_of_order_is_decided_in_this_method": true, "net_moment_μB_per_formula_unit": 0.0, "site_moments_μB": {"Ru": [1.46, -1.46], "F1": [0.11, -0.11], "F3": [0.11, -0.11], "F2": [0.1, -0.1]}, "with_spin_orbit": {"sizes_of_spin_moments_μB": {"Ru": 1.46}}, "without_it_on_the_same_k_points": {"sizes_of_spin_moments_μB": {"Ru": 1.46}}, "list_of_orders_from_another_structure_or_filling": [{"order": "the ground state's order (spins opposed in all of the Ru–Ru pairs at 5.24 Å, half at 5.44 Å and all at 5.53 Å)", "energy_meV_per_magnetic_atom": -14.3}, {"order": "spins opposed in none of the Ru–Ru pairs at 5.24 Å, none at 5.44 Å and all at 5.53 Å", "energy_meV_per_magnetic_atom": -8.3}, {"order": "spins opposed in all of the Ru–Ru pairs at 5.24 Å, half at 5.44 Å and none at 5.53 Å", "energy_meV_per_magnetic_atom": -6.4}, {"order": "parallel spins", "energy_meV_per_magnetic_atom": 0}]}, "structure": {"cell": {"a": 5.153, "b": 9.725, "c": 5.386, "beta": 90.41}, "sites": [["Hg", "4h", 0, 0.296, 0.5], ["Ru", "2a", 0, 0, 0], ["F", "4g", 0, 0.1934, 0], ["F", "4i", 0.1939, 0, 0.299], ["F", "4i", 0.304, 0, 0.81]], "relaxed_in": "r²SCAN+rVV10", "starting_structure": "a calculated one from the Alexandria database"}, "ground_state": {"method": "r²SCAN+rVV10", "program": "dft", "energy_above_hull_meV_per_atom": 0}, "notes_on_the_results": {"notes": ["By their coarse meshes of k-points, the list's energies can be several meV off.", "The runs in the list of orders had another structure, spin state or filling of the orbitals than the ground state, so their energies don't measure the coupling of its spins.", "Spins are opposed in all of the Ru–Ru pairs at 5.15 Å and in all at 5.39 Å. The spins form alternating (1 1 −1) layers, 3.5 Å apart.", "This is the lowest state found from 11 collinear starts. The list's distances and energies, per Ru, are from rougher runs with fewer k-points, on the structure to which parallel spins first relaxed. With the two compared states relaxed and with the full k-points, this state lies 16.6 meV per Ru below parallel spins. The list leaves out further states, from +0.7 up.", "Parallel spins gain 46 meV per Ru by a distortion that changes the crystal's symmetry, to which an opposed order led, and the comparison allows for that."]}}